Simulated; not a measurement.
{"formula": "NaLiBa2Br6", "space_group": "P2_1/c", "property": "refractive index and optical absorption", "method": {"name": "r²SCAN+rVV10 by independent particles, moved to HSE06's gap, without excitons, local fields, phonons or spin–orbit coupling", "program": "dft", "known_error": "In our tests on 54 crystals with direct gaps over 1.2 eV, it missed the refractive index measured below the gap by 3% on average, while Abbe numbers were about a quarter too high, and absorption near the edge was often only half the measured."}, "notes": ["The onsets rest on HSE06's gap, which is too narrow in such halides, and leave out excitons, which lower a real edge and so take back part of that error. In our tests on five, that gap lay from 1.5 eV under the measured edge of absorption to 0.3 above it.", "The remaining notes are on the crystal's structure and ground state.", "The gap of a halide in r²SCAN+rVV10 is typically 25 to 35% too narrow, by our tests."], "caution": "Some of these results are doubtful; see the notes after them.", "values": {"refractive_index_at_long_wavelengths": 1.83, "electronic_permittivity": 3.35, "refractive_index_at_589_nm": 1.86, "refractive_index_at_589_nm_by_polarisation": {"at 6° from a": 1.86, "nearly perpendicular to the ab plane": 1.86, "along b": 1.87}, "birefringence_at_long_wavelengths": 0.015, "birefringence_at_589_nm": 0.015, "abbe_number": 34, "onset_of_direct_absorption_at_1_per_μm_eV": 5.95, "onset_above_band_gap_eV": 0.08, "onset_of_direct_absorption_at_10_per_μm_eV": 6.35, "direct_absorption_at_589_nm_per_μm": 0, "efficiency_of_an_ideal_solar_cell_0.5_μm_thick_by_direct_absorption_percent": 0.0}, "structure": {"cell": {"a": 7.077, "b": 8.166, "c": 12.566, "beta": 124.34}, "sites": [["Na", "2a", 0, 0, 0], ["Li", "2d", 0.5, 0, 0.5], ["Ba", "4e", 0.2898, 0.1049, 0.7503], ["Br", "4e", 0.1536, 0.0223, 0.2599], ["Br", "4e", 0.2276, 0.6791, 0.0515], ["Br", "4e", 0.3893, 0.1888, 0.0542]], "relaxed_in": "r²SCAN+rVV10", "starting_structure": "a calculated one from the Alexandria database"}, "ground_state": {"method": "r²SCAN+rVV10", "program": "dft", "energy_above_hull_meV_per_atom": 15, "magnetic_order": "none"}, "notes_on_the_results": {"notes": ["Every transition is moved up by 0.49 eV, which makes the least direct gap 5.87 eV, as in HSE06. That is also its band gap.", "The transition across r²SCAN+rVV10's least direct gap, at Γ, is allowed: its Kane energy 2|p|²/m is 3.55 eV, as a mean over polarisations. Another strong transition lies only 0.11 eV higher, and isn't counted.", "Some polarisation reaches 1 per μm at 5.88 eV, and at 6.04 eV all of them do, a spread of 0.16 eV. The first polarisation lies at 17° from a and the last along b, 90° apart.", "Up to 13 eV, the mean ε₂, smoothed by 0.1 eV, has a peak of 7.1 at 7.3 eV.", "Spin–orbit coupling, which is left out, narrows the least direct gap by 0.16 eV, and may move the onsets by as much."]}, "run_times": {"this_property": ["HSE06 single point with band energies (20 atoms, 12 k-points, bands at 7 k-points): 35 s on 16 vCPUs (Intel Xeon).", "r²SCAN+rVV10 single point with independent-particle optics (20 atoms, 36 k-points, 199 bands, k·p interpolation between the k-points): 60 s on 16 vCPUs (Intel Xeon).", "r²SCAN+rVV10 single point with independent-particle optics (20 atoms, 36 k-points, 1 k-point for the optics, 78 empty bands): 31 s on 16 vCPUs (Intel Xeon).", "Together these used 34 vCPU-minutes."]}}